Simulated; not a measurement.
{"formula": "La3Co7Ni2", "space_group": "R-3m", "property": "orbital make-up of the electronic states", "method": {"name": "r²SCAN, with Löwdin's projections of the states", "program": "our DFT code", "known_error": "In our tests on 61 crystals, our DFT code and VASP agreed within 0.05 eV on a centre and 1 point on a share nine times in ten, but another choice of orbitals often changes a share by 10 to 60% of itself, and typically moves a centre by 0.1 eV, or by 0.3 for an early metal's d and 0.7 for a metal's p."}, "notes": ["Our DFT code projects the states on free atoms' orbitals, made orthogonal by Löwdin's method, and our own script averages over energy, so counts and shares are approximate.", "A shell's centre is the mean energy of the middle 80% of its filled states, over all its element's atoms, and its marks are the means around their 10% and 90% points. Its count includes its share of the bonds, so a formally empty shell has one too.", "Energies are from the Fermi level, and states are counted down to −12 eV, or −17 for La 5d. A shell may have gaps between its marks, so its centre is a mean and needn't be a level. Weight in a distant band can pull a mark far out, and the centre too.", "Densities of states are of both spins, and are converged to about 5%, except beside narrow peaks and in dips. Those at the Fermi level are averaged over about 0.1 eV, so beside a steep edge they take in its tail.", "The rest of the states lies in shells that aren't named, such as most elements' outer s, or in no orbital, as between the atoms. Most metals' empty p shells aren't projected on, so their neighbours' counts and shares take in part of that weight.", "The d shell of La is wide enough to take in part of the neighbours' states, so its weight in the filled states and at the Fermi level can be too high.", "The f shell of La is empty in the free atom, so its count is mixed in from other states, and its weight in the filled states and at the Fermi level depends much on the projection.", "The remaining notes are on the crystal's structure and ground state.", "r²SCAN puts the magnetic metals Cr, Fe and Co too low in energy beside many of their compounds, so one that has been made can seem unstable, most of all where that element is among its competing phases.", "r²SCAN can give a metal moments that are too large, or that the real one lacks, and can choose the wrong order."], "caution": "The crystal's structure or ground state is in some doubt; see the notes after the results.", "structure": {"cell": {"a": 4.961, "c": 26.265}, "sites": [["La", "3a", 0, 0, 0], ["La", "6c", 0, 0, 0.138], ["Co", "3b", 0, 0, 0.5], ["Co", "18h", 0.1654, 0.8346, 0.4114], ["Ni", "6c", 0, 0, 0.3325]], "relaxed_in": "r²SCAN", "starting_structure": "a calculated one from the Alexandria database"}, "values": {"filled_shells": {"La 5d": {"electrons_per_atom": 2.7, "centre_eV": -2.56, "lower_mark_eV": -4.8, "upper_mark_eV": -0.7}, "La 4f": {"electrons_per_atom": 0.3, "centre_eV": -1.69, "lower_mark_eV": -3.5, "upper_mark_eV": -0.5}, "Co 3d": {"electrons_per_atom": 7.8, "centre_eV": -2.28, "lower_mark_eV": -3.8, "upper_mark_eV": -0.8}, "Ni 3d": {"electrons_per_atom": 8.9, "centre_eV": -1.67, "lower_mark_eV": -3.3, "upper_mark_eV": -0.6}}, "states_at_the_fermi_level_per_eV_per_atom": 0.32, "mean_states_per_eV_per_atom_in_ranges_from_the_fermi_level": {"−1.5 to 0 eV": 1.59, "−0.3 to 0 eV": 0.37, "0 to 0.3 eV": 0.68, "0 to 1.5 eV": 0.88}, "shares_at_the_fermi_level_percent": {"Co 3d": 56, "La 5d": 14, "Ni 3d": 10, "La 4f": 3, "the rest": 17}, "states_at_the_fermi_level_per_eV_per_atom_of_its_element": {"La 5d": 0.18, "La 4f": 0.038, "Co 3d": 0.3, "Ni 3d": 0.19}}, "ground_state": {"method": "r²SCAN", "program": "our DFT code", "energy_above_hull_meV_per_atom": 90, "magnetic_order": "ferrimagnetic", "kind_of_order_is_decided_in_this_method": false}, "notes_on_the_results": {"notes": ["Within 1.5 eV of the Fermi level the density of states, per eV and atom and averaged over about 0.1 eV, is highest (2.38) at −1.20 eV. Within 1.5 eV of the Fermi level it is lowest (0.29) at −0.05 eV.", "The remaining notes are on the crystal's structure and ground state.", "The magnetic order is undecided, since most of the net moment is that of Co spins, alone or in chains or layers, on which the other spins' couplings largely cancel, and no order was obtained that differs only in that these alternate.", "In its magnetic order, a distortion shifts atoms by up to 0.01 Å, which is averaged out in the structure that is given."]}, "run_times": {"this_property": ["Our DFT code, r²SCAN single point with density of states (12 atoms, 9×9×9 k-mesh, 16×16×16 k-mesh for the density of states, spin-polarised): 7.8 min on 16 vCPUs (Intel Xeon)."]}}